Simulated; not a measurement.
{"series": "The ions of IrClX, in the gas", "what_changes": "the ligand X", "about": "These values are gathered from the members' own records, and the series may have further members that aren't given here. A pair of members is compared in the methods that have both. The methods disagree on it if two put it in opposite orders, each by more than any stated margin, and it's otherwise too close to tell if one is within that margin. Signs are counted likewise. A percentage is null where the mean size is within the margin. Agreement between methods doesn't show that they're right.", "quantities": [{"quantity": "the vertical ionisation energy, in eV", "methods_and_checks": ["Single points in PySCF, in a triple-zeta basis with diffuse functions (quadruple zeta for CCSD(T)), on ωB97X-D3(BJ) structures, with a shared spin–orbit shift and, unless the value is vertical, zero-point energy. A member may never have been made. The check that follows covers only the members that are marked as within it. On 24 measured vertical ionisation energies of transition metals' compounds (d⁰ and d¹⁰ halides and oxides, metallocenes and two carbonyls), ωB97M-V is off by a mean of 0.22 eV (2.3%), which passes the limit of 5% that was set beforehand, as do its trends."], "members": [{"member": "IrHCl (X = H)", "ωB97M-V": 9.17, "PBE0-D3(BJ)": 9.08, "r²SCAN-D4": 9.01, "B2GP-PLYP-D3(BJ)": 9.19, "CCSD(T)": 9.13}, {"member": "IrMeCl (X = Me)", "note": "The lowest state of IrMeCl⁺ at the neutral's structure differs from the neutral's by more than one electron's orbital, so a spectrum's first strong band may be another's. The quartet of IrMeCl lies too close to its doublet to be sure of its spin.", "ωB97M-V": 8.77, "PBE0-D3(BJ)": 8.66, "r²SCAN-D4": 8.59, "B2GP-PLYP-D3(BJ)": 8.81, "CCSD(T)": 8.79}, {"member": "IrFCl (X = F)", "ωB97M-V": 10.33, "PBE0-D3(BJ)": 10.07, "r²SCAN-D4": 10.01, "B2GP-PLYP-D3(BJ)": 10.2, "CCSD(T)": 10.24}, {"member": "IrCl2 (X = Cl)", "ωB97M-V": 10.1, "PBE0-D3(BJ)": 9.8, "r²SCAN-D4": 9.73, "B2GP-PLYP-D3(BJ)": 9.91, "CCSD(T)": 10.0}, {"member": "IrClBr (X = Br)", "ωB97M-V": 9.93, "PBE0-D3(BJ)": 9.61, "r²SCAN-D4": 9.55, "B2GP-PLYP-D3(BJ)": 9.69, "CCSD(T)": 9.81}, {"member": "IrCl(NH2) (X = NH2, amido)", "note": "In the reference determinant of CCSD(T), IrCl(NH2)⁺ at the neutral's structure is a mixture of spins (⟨S²⟩ is 2.21, against 2.00 for a pure triplet), which makes CCSD(T) and B2GP-PLYP-D3(BJ) less sure. The quartet of IrCl(NH2) lies too close to its doublet to be sure of its spin. Its own record has more doubts.", "ωB97M-V": 8.91, "PBE0-D3(BJ)": 8.8, "r²SCAN-D4": 8.81, "B2GP-PLYP-D3(BJ)": 9.15, "CCSD(T)": 8.95}, {"member": "IrCl(OH) (X = OH, hydroxo)", "note": "The lowest state of IrCl(OH)⁺ at the neutral's structure differs from the neutral's by more than one electron's orbital, so a spectrum's first strong band may be another's.", "ωB97M-V": 9.74, "PBE0-D3(BJ)": 9.48, "r²SCAN-D4": 9.43, "B2GP-PLYP-D3(BJ)": 9.6, "CCSD(T)": 9.68}], "agreement": {"margin": 0.05, "all methods": {"on_each_member's_sign": {"agree": 7, "disagree": 0}, "on_each_pair's_order": {"agree": 20, "disagree": 0, "too_close_to_tell": 1}}, "PBE0-D3(BJ) against ωB97M-V": {"on_each_member's_sign": {"agree": 7, "disagree": 0}, "on_each_pair's_order": {"agree": 21, "disagree": 0}, "mean_difference": -0.207, "mean_absolute_difference_as_percent_of_the_mean_size": 2.2, "mean_absolute_difference_in_changes_between_members_as_percent_of_their_mean_size": 15.6}, "r²SCAN-D4 against ωB97M-V": {"on_each_member's_sign": {"agree": 7, "disagree": 0}, "on_each_pair's_order": {"agree": 21, "disagree": 0}, "mean_difference": -0.26, "mean_absolute_difference_as_percent_of_the_mean_size": 2.7, "mean_absolute_difference_in_changes_between_members_as_percent_of_their_mean_size": 17.9}, "B2GP-PLYP-D3(BJ) against ωB97M-V": {"on_each_member's_sign": {"agree": 7, "disagree": 0}, "on_each_pair's_order": {"agree": 20, "disagree": 0, "too_close_to_tell": 1}, "mean_difference": -0.0571, "mean_absolute_difference_as_percent_of_the_mean_size": 1.5, "mean_absolute_difference_in_changes_between_members_as_percent_of_their_mean_size": 26.3}, "CCSD(T) against ωB97M-V": {"on_each_member's_sign": {"agree": 7, "disagree": 0}, "on_each_pair's_order": {"agree": 21, "disagree": 0}, "mean_difference": -0.05, "mean_absolute_difference_as_percent_of_the_mean_size": 0.7, "mean_absolute_difference_in_changes_between_members_as_percent_of_their_mean_size": 9.8}}}, {"quantity": "the adiabatic ionisation energy, in eV", "methods_and_checks": ["Single points in PySCF, in a triple-zeta basis with diffuse functions (quadruple zeta for CCSD(T)), on ωB97X-D3(BJ) structures, with a shared spin–orbit shift and, unless the value is vertical, zero-point energy. A member may never have been made. Each ion has the lowest form that any start reached. Other isomers weren't searched for, and may lie lower. The check that follows covers only the members that are marked as within it. On 23 measured adiabatic ionisation energies of transition metals' compounds (small oxides, carbonyls, Cp compounds and three monofluorides), ωB97M-V is off by a mean of 0.22 eV (2.9%), which passes the limit of 5% that was set beforehand, as do its trends."], "members": [{"member": "IrHCl (X = H)", "ωB97M-V": 9.06, "PBE0-D3(BJ)": 8.97, "r²SCAN-D4": 8.92, "B2GP-PLYP-D3(BJ)": 9.05, "CCSD(T)": 9.03}, {"member": "IrMeCl (X = Me)", "note": "The quartet of IrMeCl lies too close to its doublet to be sure of its spin.", "ωB97M-V": 8.63, "PBE0-D3(BJ)": 8.53, "r²SCAN-D4": 8.42, "B2GP-PLYP-D3(BJ)": 8.63, "CCSD(T)": 8.65}, {"member": "IrFCl (X = F)", "ωB97M-V": 10.28, "PBE0-D3(BJ)": 10.02, "r²SCAN-D4": 9.97, "B2GP-PLYP-D3(BJ)": 10.16, "CCSD(T)": 10.21}, {"member": "IrCl2 (X = Cl)", "ωB97M-V": 10.08, "PBE0-D3(BJ)": 9.77, "r²SCAN-D4": 9.72, "B2GP-PLYP-D3(BJ)": 9.89, "CCSD(T)": 9.98}, {"member": "IrClBr (X = Br)", "note": "The triplet of IrClBr⁺ lies too close to its quintet to be sure of its spin.", "ωB97M-V": 9.91, "PBE0-D3(BJ)": 9.59, "r²SCAN-D4": 9.54, "B2GP-PLYP-D3(BJ)": 9.68, "CCSD(T)": 9.8}, {"member": "IrCl(NH2) (X = NH2, amido)", "note": "The quartet of IrCl(NH2) lies too close to its doublet to be sure of its spin. In the reference determinant of CCSD(T), IrCl(NH2) is a mixture of spins (⟨S²⟩ is 0.91, against 0.75 for a pure doublet), which makes CCSD(T) and B2GP-PLYP-D3(BJ) less sure.", "ωB97M-V": 8.81, "PBE0-D3(BJ)": 8.65, "r²SCAN-D4": 8.62, "B2GP-PLYP-D3(BJ)": 8.68, "CCSD(T)": 8.81}, {"member": "IrCl(OH) (X = OH, hydroxo)", "note": "The methods disagree on the spin of IrCl(OH)⁺: the quintet is lower in PBE0-D3(BJ), by up to 0.07 eV. The relaxed IrCl(OH)⁺ is taken as the singlet in every method. The triplet of IrCl(OH)⁺ lies too close to its singlet to be sure of its spin. Its own record has more doubts.", "ωB97M-V": 9.5, "PBE0-D3(BJ)": 9.36, "r²SCAN-D4": 9.18, "B2GP-PLYP-D3(BJ)": 9.36, "CCSD(T)": 9.38}], "agreement": {"margin": 0.05, "all methods": {"on_each_member's_sign": {"agree": 7, "disagree": 0}, "on_each_pair's_order": {"agree": 20, "disagree": 0, "too_close_to_tell": 1}}, "PBE0-D3(BJ) against ωB97M-V": {"on_each_member's_sign": {"agree": 7, "disagree": 0}, "on_each_pair's_order": {"agree": 21, "disagree": 0}, "mean_difference": -0.197, "mean_absolute_difference_as_percent_of_the_mean_size": 2.1, "mean_absolute_difference_in_changes_between_members_as_percent_of_their_mean_size": 14.7}, "r²SCAN-D4 against ωB97M-V": {"on_each_member's_sign": {"agree": 7, "disagree": 0}, "on_each_pair's_order": {"agree": 21, "disagree": 0}, "mean_difference": -0.271, "mean_absolute_difference_as_percent_of_the_mean_size": 2.9, "mean_absolute_difference_in_changes_between_members_as_percent_of_their_mean_size": 13.7}, "B2GP-PLYP-D3(BJ) against ωB97M-V": {"on_each_member's_sign": {"agree": 7, "disagree": 0}, "on_each_pair's_order": {"agree": 20, "disagree": 0, "too_close_to_tell": 1}, "mean_difference": -0.117, "mean_absolute_difference_as_percent_of_the_mean_size": 1.2, "mean_absolute_difference_in_changes_between_members_as_percent_of_their_mean_size": 12.8}, "CCSD(T) against ωB97M-V": {"on_each_member's_sign": {"agree": 7, "disagree": 0}, "on_each_pair's_order": {"agree": 21, "disagree": 0}, "mean_difference": -0.0586, "mean_absolute_difference_as_percent_of_the_mean_size": 0.7, "mean_absolute_difference_in_changes_between_members_as_percent_of_their_mean_size": 8.5}}}, {"quantity": "the adiabatic electron affinity, in eV", "methods_and_checks": ["Single points in PySCF, in a triple-zeta basis with diffuse functions (quadruple zeta for CCSD(T)), on ωB97X-D3(BJ) structures, with a shared spin–orbit shift and, unless the value is vertical, zero-point energy. A member may never have been made. Each ion has the lowest form that any start reached. Other isomers weren't searched for, and may lie lower. The check that follows covers only the members that are marked as within it. On 36 measured adiabatic electron affinities of transition metals' compounds (mostly oxides and carbonyls, with only two halides), ωB97M-V is off by a mean of 0.20 eV (9.8%), which passes the limit of 12% that was set beforehand, as do its trends."], "members": [{"member": "IrHCl (X = H)", "ωB97M-V": 2.72, "PBE0-D3(BJ)": 2.6, "r²SCAN-D4": 2.68, "B2GP-PLYP-D3(BJ)": 2.7, "CCSD(T)": 2.72}, {"member": "IrMeCl (X = Me)", "note": "IrMeCl⁻ has 1 stretched or broken C–H bond (2.26 Å) and 1 new Ir–H contact at a bonding distance (1.54 Å). So this value isn't comparable with an intact ion's. The methods disagree on the spin of IrMeCl⁻: the triplet is lower in ωB97M-V, by up to 0.09 eV. The relaxed IrMeCl⁻ is taken as the singlet in every method. ωB97M-V is 0.49 eV from CCSD(T) for this value, so the main value is unsure. Its own record has more doubts.", "ωB97M-V": 2.24, "PBE0-D3(BJ)": 2.29, "r²SCAN-D4": 2.49, "B2GP-PLYP-D3(BJ)": 2.7, "CCSD(T)": 2.72}, {"member": "IrFCl (X = F)", "ωB97M-V": 2.77, "PBE0-D3(BJ)": 2.73, "r²SCAN-D4": 2.68, "B2GP-PLYP-D3(BJ)": 2.84, "CCSD(T)": 2.86}, {"member": "IrCl2 (X = Cl)", "ωB97M-V": 3.04, "PBE0-D3(BJ)": 2.94, "r²SCAN-D4": 2.88, "B2GP-PLYP-D3(BJ)": 3.06, "CCSD(T)": 3.06}, {"member": "IrClBr (X = Br)", "ωB97M-V": 3.11, "PBE0-D3(BJ)": 2.99, "r²SCAN-D4": 2.92, "B2GP-PLYP-D3(BJ)": 3.11, "CCSD(T)": 3.12}, {"member": "IrCl(NH2) (X = NH2, amido)", "note": "The quartet of IrCl(NH2) lies too close to its doublet to be sure of its spin. In the reference determinant of CCSD(T), IrCl(NH2) is a mixture of spins (⟨S²⟩ is 0.91, against 0.75 for a pure doublet), which makes CCSD(T) and B2GP-PLYP-D3(BJ) less sure.", "ωB97M-V": 2.27, "PBE0-D3(BJ)": 2.14, "r²SCAN-D4": 2.03, "B2GP-PLYP-D3(BJ)": 2.29, "CCSD(T)": 2.21}, {"member": "IrCl(OH) (X = OH, hydroxo)", "ωB97M-V": 2.46, "PBE0-D3(BJ)": 2.4, "r²SCAN-D4": 2.36, "B2GP-PLYP-D3(BJ)": 2.53, "CCSD(T)": 2.58}], "agreement": {"margin": 0.05, "all methods": {"on_each_member's_sign": {"agree": 7, "disagree": 0}, "on_each_pair's_order": {"agree": 16, "disagree": 1, "too_close_to_tell": 4}}, "PBE0-D3(BJ) against ωB97M-V": {"on_each_member's_sign": {"agree": 7, "disagree": 0}, "on_each_pair's_order": {"agree": 18, "disagree": 0, "too_close_to_tell": 3}, "mean_difference": -0.0743, "mean_absolute_difference_as_percent_of_the_mean_size": 3.3, "mean_absolute_difference_in_changes_between_members_as_percent_of_their_mean_size": 17.0}, "r²SCAN-D4 against ωB97M-V": {"on_each_member's_sign": {"agree": 7, "disagree": 0}, "on_each_pair's_order": {"agree": 17, "disagree": 1, "too_close_to_tell": 3}, "mean_difference": -0.0814, "mean_absolute_difference_as_percent_of_the_mean_size": 5.7, "mean_absolute_difference_in_changes_between_members_as_percent_of_their_mean_size": 41.3}, "B2GP-PLYP-D3(BJ) against ωB97M-V": {"on_each_member's_sign": {"agree": 7, "disagree": 0}, "on_each_pair's_order": {"agree": 16, "disagree": 1, "too_close_to_tell": 4}, "mean_difference": 0.0886, "mean_absolute_difference_as_percent_of_the_mean_size": 3.5, "mean_absolute_difference_in_changes_between_members_as_percent_of_their_mean_size": 36.5}, "CCSD(T) against ωB97M-V": {"on_each_member's_sign": {"agree": 7, "disagree": 0}, "on_each_pair's_order": {"agree": 17, "disagree": 1, "too_close_to_tell": 3}, "mean_difference": 0.0943, "mean_absolute_difference_as_percent_of_the_mean_size": 4.2, "mean_absolute_difference_in_changes_between_members_as_percent_of_their_mean_size": 43.5}}}, {"quantity": "the peak of the total cross section for ionisation by electrons, in Å²", "methods_and_checks": ["The binary-encounter-Bethe (BEB) model, on PySCF's Hartree–Fock orbitals with its threshold moved to DFT's ionisation energy, or on G₀W₀'s levels from ωB97X-D3(BJ). Both have core potentials beyond Ne. On 1 measured peak cross section of a transition metal's compound, BEB on Hartree–Fock's levels is off by 0.30 Å² (2.0%), but that is too few to judge."], "members": [{"member": "IrHCl (X = H)", "BEB on Hartree–Fock's levels": 9.84, "BEB on G₀W₀'s levels": 11.4}, {"member": "IrMeCl (X = Me)", "note": "The quartet of IrMeCl lies too close to its doublet to be sure of its spin.", "BEB on Hartree–Fock's levels": 12.0, "BEB on G₀W₀'s levels": 14.1}, {"member": "IrFCl (X = F)", "BEB on Hartree–Fock's levels": 8.4, "BEB on G₀W₀'s levels": 10.0}, {"member": "IrCl2 (X = Cl)", "BEB on Hartree–Fock's levels": 10.7, "BEB on G₀W₀'s levels": 12.7}, {"member": "IrClBr (X = Br)", "BEB on Hartree–Fock's levels": 11.5, "BEB on G₀W₀'s levels": 13.5}, {"member": "IrCl(NH2) (X = NH2, amido)", "note": "The quartet of IrCl(NH2) lies too close to its doublet to be sure of its spin. In the reference determinant of CCSD(T), IrCl(NH2) is a mixture of spins (⟨S²⟩ is 0.91, against 0.75 for a pure doublet), which makes CCSD(T) and B2GP-PLYP-D3(BJ) less sure.", "BEB on Hartree–Fock's levels": 11.5, "BEB on G₀W₀'s levels": 13.4}, {"member": "IrCl(OH) (X = OH, hydroxo)", "BEB on Hartree–Fock's levels": 9.62, "BEB on G₀W₀'s levels": 11.6}], "agreement": {"BEB on G₀W₀'s levels against BEB on Hartree–Fock's levels": {"on_each_member's_sign": {"agree": 7, "disagree": 0}, "on_each_pair's_order": {"agree": 19, "disagree": 1, "too_close_to_tell": 1}, "mean_difference": 1.88, "mean_absolute_difference_as_percent_of_the_mean_size": 17.9, "mean_absolute_difference_in_changes_between_members_as_percent_of_their_mean_size": 15.5}}}, {"quantity": "the mean static electronic polarisability, in Å³", "methods_and_checks": ["ωB97M-V without its VV10 term, in PySCF, with all electrons in x2c-TZVPPall and diffuse functions. The polarisability is the electronic part alone, from the dipole in small static fields. The check that follows covers only the members that are marked as within it. On 16 measured polarisabilities (of hydrides, halides, three metallocenes and OsO4), ωB97M-V is off by a mean of 0.31 Å³ (3.6%), which passes the limit of 6% that was set beforehand, as do its trends."], "members": [{"member": "IrHCl (X = H)", "note": "It has no value, since the dipole didn't change linearly with the field."}, {"member": "IrMeCl (X = Me)", "note": "The quartet of IrMeCl lies too close to its doublet to be sure of its spin.", "ωB97M-V": 10.5}, {"member": "IrFCl (X = F)", "ωB97M-V": 7.59}, {"member": "IrCl2 (X = Cl)", "ωB97M-V": 10.2}, {"member": "IrClBr (X = Br)", "ωB97M-V": 11.5}, {"member": "IrCl(NH2) (X = NH2, amido)", "note": "The quartet of IrCl(NH2) lies too close to its doublet to be sure of its spin. In the reference determinant of CCSD(T), IrCl(NH2) is a mixture of spins (⟨S²⟩ is 0.91, against 0.75 for a pure doublet), which makes CCSD(T) and B2GP-PLYP-D3(BJ) less sure.", "ωB97M-V": 9.97}, {"member": "IrCl(OH) (X = OH, hydroxo)", "ωB97M-V": 8.71}]}]}